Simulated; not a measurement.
{"formula": "LaZrAs", "space_group": "I4/mmm", "property": "magnetic ground state among collinear orders", "method": {"name": "r²SCAN", "program": "dft", "known_error": "On metals with no moment on V to Ni or in an f shell in our tests, it told rightly whether a magnet has a net moment or is an antiferromagnet in 4 of 7, gave moments to 7 of 18 that have no magnetic order, and made weak magnets' moments several times too large. Its competing phases and elements may have used any of our builds. Put on one zero, their energies agreed within 0.13 meV per atom in nine of ten, but about one magnetic run in fifty ended in another state."}, "notes": ["The moments are spins alone, and a site's is that within a sphere whose radius is about 0.4 of its atom's shortest bond.", "r²SCAN can give a metal moments that are too large, or that the real one lacks, and can choose the wrong order."], "caution": "Some of these results are doubtful; see the notes after them.", "values": {"magnetic_order": "antiferromagnetic", "kind_of_order_is_decided_in_this_method": false, "net_moment_μB_per_formula_unit": 0.0, "site_moments_μB": {"La": [0.22, -0.22]}, "list_of_orders": [{"order": "the ground state's order (spins opposed in all of the La–La pairs at 6.04 Å)", "energy_meV_per_magnetic_atom": -4.4}, {"order": "parallel spins", "energy_meV_per_magnetic_atom": 0}, {"order": "no moments", "energy_meV_per_magnetic_atom": 67}]}, "structure": {"cell": {"a": 4.192, "c": 17.039}, "sites": [["La", "4e", 0, 0, 0.1771], ["Zr", "4c", 0, 0.5, 0], ["As", "4e", 0, 0, 0.3817]], "relaxed_in": "r²SCAN", "starting_structure": "a calculated one from the Alexandria database"}, "ground_state": {"method": "r²SCAN", "program": "dft", "energy_above_hull_meV_per_atom": 93}, "notes_on_the_results": {"notes": ["By their coarse meshes of k-points, the list's energies can be several meV off.", "The magnetic order is undecided, since the lowest states are too close to rank with confidence. One of them has a net moment of 0.6 μB per formula unit, and the values are for another. Spins are parallel out to 5.93 Å, and opposed in all of the La–La pairs at 6.04 Å and in none at 7.08 Å. The spins form (001) layers 2.5 to 6.0 Å apart, two up and two down.", "This is the lowest state found from nine collinear starts. The list's distances and energies, per La, are from rougher runs with fewer k-points, on the structure relaxed from parallel spins. With the full k-points, and relaxed only where that promised a gain, this state lies 3.4 meV per La below parallel spins. Relaxing this order promised next to no gain, so its structure is the one to which the parallel start relaxed."]}}